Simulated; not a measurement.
{"formula": "TiSi2O6", "space_group": "C2/c", "property": "effective masses", "method": {"name": "r²SCAN without spin–orbit coupling or phonons, as the bare bands' conductivity masses, averaged over each edge's carriers at 300 K", "program": "The DFT code and BoltzTraP2 26.3.1", "known_error": "We have no test on bands as narrow as its electrons', whose masses depend strongly on the functional, and whose real carriers often hop as small polarons, while in our tests the holes' masses of nine semiconductors were 13% off HSE06's."}, "notes": ["A carrier's mass is the harmonic mean over directions.", "The distance to the next band is the least at one k-point, among the states within 0.1 eV of the edge.", "Values are capped at 50 mₑ. A heavier mass is only rough, and the interpolation's noise can make it far too light.", "Coordinates of k are in the reciprocal axes of the conventional cell.", "The remaining notes are on the crystal's structure and ground state.", "In a wide-gap oxide of Ti, V, Nb, Ta, Mo or W, the gap in r²SCAN is typically 0 to 15% below the measured edge of absorption, by our tests."], "structure": {"cell": {"a": 9.614, "b": 8.731, "c": 5.312, "beta": 109.92}, "sites": [["Ti", "4e", 0, 0.1084, 0.25], ["Si", "8f", 0.2017, 0.4164, 0.25], ["O", "8f", 0.1166, 0.0697, 0.6332], ["O", "8f", 0.1398, 0.2422, 0.2227], ["O", "8f", 0.1419, 0.4932, 0.9576]], "relaxed_in": "r²SCAN", "starting_structure": "a calculated one from the Materials Project"}, "values": {"electron_mass_mₑ": 12, "electron_masses_by_direction_mₑ": {"along b": 7.0, "at 10° from c": 10, "at 10° from the normal to the bc plane": "over 50"}, "electron_density_of_states_mass_mₑ": 16, "effective_density_of_conduction_states_at_300_K_per_cm3": 1.6e+21, "conduction_bottom_at": "near k = (0, 0.42, 0)", "distance_to_the_next_conduction_band_eV": 0.05, "hole_mass_mₑ": 2.7, "hole_masses_by_direction_mₑ": {"along b": 1.5, "along c": 2.3, "normal to the bc plane": 29}, "hole_density_of_states_mass_mₑ": 5.8, "effective_density_of_valence_states_at_300_K_per_cm3": 3.5e+20, "valence_top_at": "Γ", "distance_to_the_next_valence_band_eV": 0.09}, "ground_state": {"method": "r²SCAN", "program": "dft", "energy_above_hull_meV_per_atom": 24, "magnetic_order": "none"}, "notes_on_the_results": {"notes": ["Electrons, whose edge lies at a point near k = (0, 0.42, 0): 7.02 mₑ along b, 10.4 at 10° from c and 59 at 10° from the normal to the bc plane, with a harmonic mean of 11.7. Their density-of-states mass, with all bands and valleys, is 16.0 mₑ. At the edge's own wavevector, the next band lies 0.16 eV higher. Among the states within 0.1 eV of the edge, that vertical distance falls to about 0.05 eV."]}, "run_times": {"this_property": ["r²SCAN single point with band energies, 3 runs (18 atoms, 48 k-points): from 4 s (bands at 84 k-points) to 19 s (bands at 258 k-points) on 16 vCPUs (AMD EPYC), summing to 33 s.", "r²SCAN single point with band energies (18 atoms, 48 k-points, bands at 1 k-point): 6 s on 4 vCPUs (Intel Xeon 6975P-C).", "r²SCAN single point with band energies, 2 runs (18 atoms, 48 k-points, bands at 320 k-points): 4 s each on one H100 GPU.", "BoltzTraP2, band interpolation and Boltzmann transport (18 atoms, 10 bands, 597 irreducible k-points): 14 s on 4 vCPUs (AMD EPYC).", "Together these used 10 vCPU-minutes and 9 s of an H100."]}}